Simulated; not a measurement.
{"formula": "Sc9Ga3O2", "space_group": "P-3m1", "property": "plasma frequency and Fermi velocity", "method": {"name": "r²SCAN", "program": "The DFT code and BoltzTraP2 26.3.1", "known_error": "In our tests on 28 metals, its plasma frequencies missed the measured ones by 13% in the median and were mostly too high, most of all in the magnets Fe and FeSn, at 1.7 and 2.6 times the measured."}, "notes": ["BoltzTraP2 interpolated the bands from 101 irreducible k-points. The sums over the Fermi surface are at 300 K, without spin–orbit coupling. The plasma frequency is Drude's, unscreened. All electrons are taken to have one mean free path λ, which isn't calculated. Correlations that make electrons heavier are left out.", "These are the figures of the magnetic order that is given, and can change much with that order.", "The remaining notes are on the crystal's structure and ground state.", "r²SCAN can give a metal moments that are too large, or that the real one lacks, and can choose the wrong order."], "values": {"plasma_frequency_eV": 2.18, "rms_fermi_velocity_1e5_m_per_s": 2.57, "resistivity_times_mean_free_path_1e-16_ohm_m2": 28.1, "lowest_plasma_frequency_eV": 1.87, "highest_plasma_frequency_eV": 2.32, "resistivity_times_mean_free_path_along_best_axis_1e-16_ohm_m2": 24.0, "resistivity_times_mean_free_path_along_worst_axis_1e-16_ohm_m2": 43.1, "spin_polarisation_of_current_percent": 11}, "structure": {"cell": {"a": 6.168, "c": 7.554}, "sites": [["Sc", "3e", 0.5, 0, 0], ["Sc", "6i", 0.1656, 0.8344, 0.3342], ["Ga", "1a", 0, 0, 0], ["Ga", "2d", "1/3", "2/3", 0.6666], ["O", "2d", "1/3", "2/3", 0.163]], "relaxed_in": "r²SCAN", "starting_structure": "a calculated one from the Alexandria database"}, "ground_state": {"method": "r²SCAN", "program": "dft", "energy_above_hull_meV_per_atom": 23, "magnetic_order": "ferromagnetic"}, "notes_on_the_results": {"notes": ["The plasma frequency is 2.32 eV in the ab plane and 1.87 along c, with a root mean square of 2.18.", "The resistivity times λ is 24.0 × 10⁻¹⁶ Ω m² in the ab plane and 43.1 along c, with a harmonic mean of 28.1.", "The mean plasma frequency is 1.62 eV for the majority spin and 1.45 eV for the minority spin, which add in squares. In these sums the two spins have 0.27 and 0.22 states per eV and atom, with root-mean-square velocities of 2.58 and 2.55 × 10⁵ m/s. With one relaxation time, the current's spin polarisation is 11%, in favour of the majority spin."]}, "run_times": {"this_property": ["r²SCAN single point with band energies, 3 runs (14 atoms, 486 k-points, spin-polarised): from 24 s (bands at 38 k-points) to 49 s (bands at 320 k-points) on 16 vCPUs (AMD EPYC), summing to 99 s.", "BoltzTraP2, band interpolation and Boltzmann transport, 2 runs (14 atoms): 5 s (18 bands, 38 irreducible k-points) and 5 s (17 bands, 101 irreducible k-points) on 4 vCPUs (AMD EPYC).", "Together these used 27 vCPU-minutes."]}}